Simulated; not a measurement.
{"formula": "CaPd3In2", "space_group": "P6_3/mmc", "property": "relaxed structure and formation energy", "method": {"name": "r²SCAN", "program": "dft", "known_error": "On alloys and other crystals with few anions or none in our tests, it missed measured formation enthalpies by 0.05 eV per atom and volumes by 1.5% on average."}, "notes": ["A learned potential took the relaxation's first steps, and DFT finished it. No distortion of lower symmetry was looked for, except any that an order of spins or orbitals brings, so the crystal may be unstable against one.", "The hull is built from a list of measured and predicted phases of these elements, in the same method. Most of those were relaxed by a learned potential and then loosely by DFT, which in a few left the potential's cell as it was.", "In our tests the cohesive energies of 22 transition metals missed by 0.4 eV per atom on average, and a compound carries its elements' errors in proportion.", "The states at the Fermi level are averaged over about 0.1 eV.", "A label such as Pd1 counts that element's sites, in the structure's order."], "structure": {"cell": {"a": 4.588, "c": 12.754}, "sites": [["Ca", "2b", 0, 0, 0.25], ["Pd", "2a", 0, 0, 0], ["Pd", "4f", "1/3", "2/3", 0.1308], ["In", "4f", "1/3", "2/3", 0.5844]], "relaxed_in": "r²SCAN", "before_relaxation": {"source": "a calculated one from the Open Quantum Materials Database", "space_group": "P6_3/mmc", "cell": {"a": 4.645, "c": 12.619}, "sites": [["Ca", "2b", 0, 0, 0.25], ["Pd", "2a", 0, 0, 0], ["Pd", "4f", "1/3", "2/3", 0.1321], ["In", "4f", "1/3", "2/3", 0.5871]]}}, "values": {"formation_energy_eV_per_atom": -0.7, "cohesive_energy_eV_per_atom": 3.9, "band_gap_eV": 0.0, "states_at_fermi_level_per_eV_per_atom": 0.39, "unenhanced_sommerfeld_coefficient_mJ_per_K2_per_mol_of_atoms": 0.92, "density_g_per_cm3": 8.41, "volume_Å3_per_atom": 19.37, "magnetic_order": "none", "dimensions_of_bonding": 3, "is_polar": false, "nearest_neighbours_Å": {"Pd–In": 2.71, "Ca–Pd": 3.05}, "neighbours": {"Ca": "8 Pd (6 at 3.05 and 2 at 3.19 Å) and 6 In at 3.39 Å", "Pd1": "6 In at 2.86 Å, 6 Pd at 3.13 Å and 2 Ca at 3.19 Å", "Pd2": "4 In (3 at 2.71 and 1 at 2.74 Å), 4 Pd (1 at 3.04 and 3 at 3.13 Å) and 3 Ca at 3.05 Å", "In": "7 Pd (3 at 2.71, 1 at 2.74 and 3 at 2.86 Å) and 3 Ca at 3.39 Å"}, "shortest_distances_of_other_pairs_Å": {"In–In": 3.41}, "lowest_mixture_of_other_formulas": [{"formula": "Ca2Pd4In3", "space_group": "Cmce", "share_of_atoms": 0.462, "formation_energy_eV_per_atom": -0.721, "structure_is_from": "Alexandria"}, {"formula": "Pd13In9", "space_group": "P-3m1", "share_of_atoms": 0.282, "formation_energy_eV_per_atom": -0.588, "structure_is_by_analogy": true}, {"formula": "CaPd2In", "space_group": "P6_3/mmc", "share_of_atoms": 0.256, "formation_energy_eV_per_atom": -0.724, "structure_is_from": "OQMD"}], "energy_above_that_mixture_meV_per_atom": -16}, "notes_on_the_results": {"notes": ["The formation energy is relative to fcc Ca, fcc Pd (ferromagnetic in r²SCAN, unlike the real metal; the moments lower it by about 10 meV per atom) and tetragonal In.", "Another structure of this formula, one built by analogy with a form of CePd₃In₂, in space group Pnma, lies 2 meV per atom below the crystal, which counts as a tie, and has nearly the same volume.", "The relaxed crystal is itself among the listed phases, one from OQMD.", "No lower state came from starting with parallel spins."]}, "run_times": {"relaxation_and_ground_state": ["The learned potential PET-MAD, first guess at the structure, which DFT may not use (12 atoms): 11 s on 4 vCPUs (AMD EPYC).", "r²SCAN single point, 5 runs (12 atoms): from 4 s (192 k-points, light settings) to 31 s (50 k-points, spin-polarised) on 4 vCPUs, summing to 88 s.", "r²SCAN relaxation (12 atoms, 192 k-points, 4 steps): 15 s on 16 vCPUs (AMD EPYC).", "r²SCAN single point with band energies (12 atoms, 243 k-points, bands at 104 k-points): 11 s on 16 vCPUs (AMD EPYC).", "Together these used 14 vCPU-minutes."]}}